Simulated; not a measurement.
{"formula": "YSc5In6", "space_group": "Immm", "property": "surface energy and work function", "of": {"face": "(0 1 1)", "termination": "half a plane of Y, with In at 0.62 Å beneath it as cut"}, "method": {"name": "r²SCAN on a slab", "program": "dft", "known_error": "In our r²SCAN tests on four faces of Fe and Ni, work functions were 0.25 to 1.0 eV too low, and Fe's mean surface energy matched measurement; other magnets' are untested."}, "notes": ["The slab was started in the crystal's magnetic order, and no other was tried at the face.", "The surface stress is rough: in our test on one face of a metal, it went from 0.8 to 1.9 N/m with the mesh and the thickness.", "The moments are sizes, for each element's outermost atoms, however deep those lie. Each is within a sphere whose radius is about 0.4 of its atom's shortest bond, so a change in that bond at the face changes the value by that alone.", "The cut leaves half of one plane on each side, and a face that ends in a whole plane can have very different values.", "The cut breaks 21.4 Sc–In (3.16 to 3.24 Å), 10.7 Y–In (3.20 Å), 5.4 In–In (3.20 Å) and 5.4 Y–Sc (3.27 Å) bonds per nm², for the two new faces together.", "The slab is bare and stoichiometric. A learned potential (PET-OMat) chose its cut and starting positions, from which r²SCAN relaxed it. A reconstruction may have been missed, and no other thickness was tried.", "The remaining notes are on the crystal's structure and ground state.", "r²SCAN can give a metal moments that are too large, or that the real one lacks, and can choose the wrong order."], "values": {"surface_energy_J_per_m2": 1.36, "work_function_eV": 3.35, "tensile_surface_stress_averaged_over_directions_N_per_m": 0.7, "outer_atoms_move_out_from_slab_middle_A": {"Y": 0.0}, "moment_within_spheres_of_topmost_atoms_μB": {"Sc": 0.47}, "their_moment_within_spheres_in_the_crystal_μB": {"Sc": 0.41}}, "structure": {"cell": {"a": 4.576, "b": 8.772, "c": 13.745}, "sites": [["Y", "2a", 0, 0, 0], ["Sc", "2d", 0.5, 0, 0.5], ["Sc", "4i", 0, 0, 0.3328], ["Sc", "4j", 0.5, 0, 0.1701], ["In", "4h", 0, 0.2447, 0.5], ["In", "8l", 0, 0.2525, 0.1685]], "relaxed_in": "r²SCAN", "starting_structure": "a calculated one from the Alexandria database", "slab": {"atoms": 48, "thickness_A": 14.8, "surface_cell": {"a": 4.58, "b": 16.31, "gamma": 90.0}}}, "ground_state": {"method": "r²SCAN", "program": "dft", "energy_above_hull_meV_per_atom": 11, "magnetic_order": "antiferromagnetic"}, "notes_on_the_results": {"notes": ["Another cut of this face gives 1.36 J/m², as the mean of its two sides."]}, "run_times": {"this_property": ["The learned potential PET-OMat, first guess at the structure, which DFT may not use (24 atoms): 8 s on 4 vCPUs (AMD EPYC).", "The learned potential PET-OMat, screening and relaxations of candidate slabs, 3 runs (at most 96 atoms): from 39 s (1 face) to 2.9 min (15 faces) on 16 vCPUs (AMD EPYC), summing to 5.0 min.", "r²SCAN relaxation in a fixed cell, 4 runs (spin-polarised, cell with vacuum): from 2.6 min (24 atoms, 40 k-points, 4 steps) to 8.5 min (48 atoms, 24 k-points, 5 steps) on 16 vCPUs (Intel Xeon), summing to 24 min.", "r²SCAN single point, 7 runs (spin-polarised): from 88 s (24 atoms, 420 k-points) to 13 min (48 atoms, 48 k-points, cell with vacuum) on 16 vCPUs (Intel Xeon), summing to 52 min.", "Together these used 22 vCPU-hours.", "These runs were for 4 cuts of its faces together."]}}